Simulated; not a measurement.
{"title": "Selective deposition: a molecule's loss from a full layer of pyrrole on amorphous HfO₂ with 6.7 OH per nm², by heat", "notation": "A star marks what is bound to the surface. Where an atom or a bond is called the face's, it may be the layer's.", "scope": "Only a few sorts of loss were searched, and “the by-product” is whatever leaves the layer. The molecule's going back as it came isn't among them. A step that takes a proton of the face's was tried only for a molecule with one nearby. No other isomer of what leaves was searched.", "series": [{"series": "Selective deposition: a molecule's loss from a layer of pyrrole on each surface, by heat", "what_changes": "the surface"}, {"series": "Selective deposition: a molecule's loss from a layer of each inhibitor on amorphous HfO₂ with 6.7 OH per nm², by heat", "what_changes": "the inhibitor"}], "method": {"slab": "The slab was cut from a glass that the learned potential PET-MAD-S 1.6 quenched from the melt, and that r²SCAN+rVV10 relaxed to zero stress. Its lower part is held, and carries three split water molecules. That potential placed the water, and annealed the slab, and r²SCAN+rVV10 then chose among several forms. It carries a layer of C₄H₄N from pyrrole, held by N–Hf bonds, in place of some of the face's OH (pyrrole + OH* → C₄H₄N* + H₂O), with 4 in the cell, or 3.3 per nm². Learned potentials proposed that packing, and it's full by our own criterion. For each sort of loss up to three molecules were tried, from the half that the potential finds better held (or the nearest pairs, for a disulfide), and the easiest is given. A weaker one may go sooner, and the last ones later. For this record DFT relaxed all but the 49 held atoms of the slab's 133 (Hf₂₈C₁₆H₂₆N₄O₅₉), in a periodic cell of 11.05 by 10.82 Å at 92° (1.19 nm²) that is 32.5 Å high.", "dft": "Plane-wave PAW DFT, with a cutoff of 540 eV (around which the plane waves fade out), the Γ point alone, Gaussian smearing of 0.01 eV and a dipole correction. Each gas is one molecule in a box, at the same cutoff. Structures were converged on r²SCAN+rVV10's own forces, to 0.03 eV/Å unless a doubt says otherwise, by our optimiser, in which a learned potential only chooses the next point. Each energy is then a single point with a search for lower electronic states, magnetic ones included. The values in HSE06-D3(BJ), optB88-vdW, rev-vdW-DF2 and ωB97M-V are such single points on r²SCAN+rVV10's structures, and not those methods' own minima or saddles.", "search_for_reactions": "The sorts of reaction were chosen by rule, from the molecule's groups and the face's sites. Each was searched with the potential PET-MAD (PET-MAD-S 1.6, learned from r²SCAN without spin), with D3(BJ) added, from many conformers at a few sites of each kind, by climbing from half-made bonds and by driving them. DFT followed the likeliest paths of the likeliest sorts, going by their tops and by how firmly their products are held. A product is its own path's, and a lower one may lie at another site. A saddle has a negative curvature in DFT, and was followed down on both sides. No barrier was searched for between the layer and a path's own start. A lower path, or another reaction altogether, may exist.", "warnings": "The optimiser's points go through the program's interface for dynamics, which can warn of a trajectory's energy whenever the search jumps to an unrelated structure. A real change of electronic state at a given structure shows against its single point, and is then listed as a doubt.", "states": "All of these are r²SCAN+rVV10's, unless a key names another method. An atom's number is its place in the cell, and a bonded neighbour is any atom within about 1.3 times the sum of the covalent radii, which at a saddle can be a mere contact. Energies count from the surface before the step, with any arriving gas far away. An imaginary wavenumber is from DFT's curvature along a direction that the optimiser's model gave, so its size is a lower limit. A slab's gap and edges are those of the whole thin slab at its k-points, surface states and underside included, so they aren't the material's own. Where a molecule has no bound empty level, its LUMO is a state of its box. The dipole is the whole cell's, and is positive where its positive end is on top. Lists of vibrations hold the other atoms still, and so can give a smaller imaginary one. Positions are those of the molecule and the atoms that hold it, with the vacuum along +z."}, "known_errors": ["This method's transition states missed our check against measurements: r²SCAN+rVV10 put 18 of 19, mostly of small molecules on silicon and metals, lower against the gas than experiments do, and was off by 0.38 eV on average (76% of their mean size, or 3.7 decades in a rate at 250 °C), and rev-vdW-DF2 by 0.30 eV (59%). A second check judged r²SCAN+rVV10's mean errors by pass marks that we fixed beforehand. Its measurements are mostly of small molecules, and its desorptions mostly of weakly bound ones, near 200 K. The 55 free-energy barriers to desorption from metals were 22% off, mostly too high, which passes, but is no better than guessing one value for all (rev-vdW-DF2 was 30% off, mostly too low, and misses). Without Au and Ag r²SCAN+rVV10's error is 32%, which would miss. The 31 on bare oxides and graphite were 18% off, which passes (rev-vdW-DF2 was 29% off, and misses). The 20 prefactors of desorption were 1.5 decades off, mostly too high, which only just passes, but is no better than guessing one value for all. The 16 free-energy barriers to a first reaction on metals were 26% off, mostly too low, which misses (rev-vdW-DF2 was 26% off, mostly too low, and misses). The 14 free-energy barriers to a layer's decomposition on metals were 51% off, mostly too high, which misses, and is no better than guessing one value for all (rev-vdW-DF2 was 50% off, and misses). The worst was four times too high, in a perfect layer that left its fragments no free site, and 3 more layers gave no value. The 10 chances that a precursor reacts at a collision were 4.2 decades off, too high in 8, which misses, and is no better than guessing one value for all (rev-vdW-DF2 was 4.0 decades off, too high in 8, and misses). About half of those references are our estimates from the dose that saturates a face, whereas the calculation is for its best site. The 12 chances that H₂ or CH₄ reacts at a collision with a metal were 1.6 decades off, too high in 12, which passes (rev-vdW-DF2 was 1.0 decades off, too high in 10, and passes). The 43 full layers' densities were 27% off, which misses. On metals the outcome was right for 42 of 43 molecules that react on heating, and 18 of 27 that leave whole, which misses. Another 5 of its slowest cases hadn't ended. No rate was checked for a precursor of Mo, Ru or Hf, on a native oxide, or for any precursor on a layer.", "Outside the rates, energies are electronic ones, extrapolated to no smearing, with no zero-point, thermal or entropy terms and no spin–orbit coupling. They hold for this slab and coverage, and the slab's size wasn't varied for this case.", "The layer is one small, perfect patch, and its neighbours' rearranging adds noise to every energy. A molecule beside a gap, a step or an earlier loss may go much sooner. One that has made further bonds to the face or to its neighbours, which this layer leaves out, may go much later.", "These are calculated steps on ideal slabs, and no forecast of whether or where a film grows, even where the methods agree. A rule that we built on such steps called 22 of 50 published cases of selective deposition rightly (44%), where always saying “no selectivity” gets 25."], "doubts": ["This is one patch of 1.2 nm² of one glass, whose sites differ from each other and from other patches'.", "Some of these results are doubtful; see the notes after them."], "reactions": [{"sort": "leaving with a proton of the face's", "equation": "C₄H₄N* + H* → pyrrole", "reacting_bonds": {"where_the_path's_search_began": "with the proton of an OH bonded to three Hf, for the second molecule that was tried", "bonds_to_form": ["H95–N110"], "bonds_to_break": ["O94–H95"], "bonds_free_to_break_or_stay": ["N110–Hf55"]}, "outcome": "One saddle was found on the path.", "values": [{"quantity": "energy of the highest saddle, from the surface before it", "eV": {"r²SCAN+rVV10": 0.59, "HSE06-D3(BJ)": 0.59, "optB88-vdW": 0.53, "rev-vdW-DF2": 0.48, "ωB97M-V": 0.72}, "agreement": "The slab's 5 methods with dispersion agree on the sign, and span 0.24 eV, or 41% of r²SCAN+rVV10's value."}, {"quantity": "reaction energy with all the products on the surface, from the surface before it", "eV": {"r²SCAN+rVV10": 0.27, "HSE06-D3(BJ)": 0.31, "optB88-vdW": 0.2, "rev-vdW-DF2": 0.17, "ωB97M-V": 0.36}, "agreement": "The slab's 5 methods with dispersion agree on the sign, and span 0.19 eV, or 70% of r²SCAN+rVV10's value."}, {"quantity": "reaction energy with the by-product in the gas, from the surface before it", "eV": {"r²SCAN+rVV10": 1.05, "HSE06-D3(BJ)": 1.07, "optB88-vdW": 1.01, "rev-vdW-DF2": 0.85, "ωB97M-V": 1.14}, "agreement": "The slab's 5 methods with dispersion agree on the sign, and span 0.29 eV, or 28% of r²SCAN+rVV10's value."}, {"quantity": "desorption energy of the by-product, which includes the surface's relaxation afterwards, with no barrier searched for", "eV": {"r²SCAN+rVV10": 0.79, "HSE06-D3(BJ)": 0.77, "optB88-vdW": 0.81, "rev-vdW-DF2": 0.68, "ωB97M-V": 0.78}, "agreement": "The slab's 5 methods with dispersion agree on the sign, and span 0.13 eV, or 16% of r²SCAN+rVV10's value."}], "states": [{"state": "the path's start", "is": "a minimum", "energy_eV": 0.0, "lengths_Å": {"H95–N110": 2.5, "O94–H95": 0.97, "N110–Hf55": 2.16}}, {"state": "the saddle", "is": "a saddle", "energy_eV": 0.59, "lengths_Å": {"H95–N110": 1.26, "O94–H95": 1.24, "N110–Hf55": 2.38}, "angles_deg": {"O94–H95–N110": 153, "Hf55–N110–H95": 70}, "imaginary_wavenumber_per_cm": 851, "bonded_neighbours_Å": {"Hf55": "O80 1.97, O72 2.07, O92 2.13, O70 2.14, O94 2.30, H95 2.29, N110 2.38, C100 2.61", "O94": "H95 1.24, Hf78 2.14, Hf74 2.24, Hf55 2.30", "H95": "O94 1.24, N110 1.26, Hf55 2.29", "N110": "H95 1.26, C111 1.40, C109 1.40, Hf55 2.38"}, "bader_charges_e": {"Hf55": 2.66, "O94": -1.34, "H95": 0.57, "N110": -1.38}, "gap_eV": {"r²SCAN+rVV10": 3.17, "HSE06-D3(BJ)": 3.97}, "dipole_e_Å": 0.15}, {"state": "the path's end", "is": "a minimum", "energy_eV": 0.27, "lengths_Å": {"H95–N110": 1.01, "O94–H95": 2.28, "N110–Hf55": 3.3}, "bonded_neighbours_Å": {"Hf55": "O80 1.97, O72 2.07, O94 2.11, O92 2.16, O70 2.17, C100 2.68, C109 2.76", "O94": "Hf55 2.11, Hf78 2.13, Hf74 2.21", "H95": "N110 1.01", "N110": "H95 1.01, C111 1.35, C109 1.38"}, "bader_charges_e": {"Hf55": 2.64, "O94": -1.34, "H95": 0.48, "N110": -1.32}, "gap_eV": {"r²SCAN+rVV10": 3.25, "HSE06-D3(BJ)": 4.02}, "dipole_e_Å": 0.45}, {"state": "the surface after the step", "is": "a minimum", "bonded_neighbours_Å": {"Hf55": "O80 1.95, O94 2.05, O72 2.06, O92 2.11, O70 2.15, C100 2.62", "O94": "Hf55 2.05, Hf78 2.15, Hf74 2.24"}, "bader_charges_e": {"Hf55": 2.65, "O94": -1.33}, "gap_eV": {"r²SCAN+rVV10": 3.26, "HSE06-D3(BJ)": 4.05}, "band_edges_from_the_vacuum_eV": {"r²SCAN+rVV10": {"highest_filled": -5.13, "lowest_empty": -1.87}, "HSE06-D3(BJ)": {"highest_filled": -5.54, "lowest_empty": -1.49}}, "dipole_e_Å": 0.26}, {"state": "the leaving gas", "is": "a molecule of C₄H₅N", "lengths_Å": {"H95–N110": 1.0}, "bonded_neighbours_Å": {"H95": "N110 1.00", "N110": "H95 1.00, C111 1.37, C109 1.37"}, "bader_charges_e": {"H95": 0.42, "N110": -1.3}, "homo_lumo_gap_eV": {"r²SCAN+rVV10": 5.09, "HSE06-D3(BJ)": 5.26}}], "vibrations_at_its_top": {"method": "r²SCAN+rVV10, harmonic, with imaginary wavenumbers written as negative", "moving_atoms": "C4H5NO", "zero_point_energy_less_the_reactants_eV": -0.12, "wavenumbers_per_cm": [3245, 3236, 3223, 3213, 1565, 1533, 1449, 1416, 1406, 1302, 1192, 1171, 1079, 1073, 1037, 944, 897, 883, 874, 769, 734, 691, 623, 608, 394, 373, 223, 188, 164, 124, 60, 38, -846]}, "positions_Å": {"the saddle": "Hf55 4.22 5.17 16.92; Hf74 4.71 1.87 15.94; Hf78 1.92 3.36 15.10; O94 3.12 3.15 16.86; H95 3.08 3.53 18.04; C107 3.75 3.96 21.18; C108 2.57 4.75 21.03; C109 2.37 4.94 19.69; N110 3.39 4.31 18.98; C111 4.22 3.70 19.93; H112 4.19 3.63 22.11; H113 1.94 5.13 21.82; H114 1.57 5.43 19.17; H115 5.09 3.15 19.61", "the surface after the step": "Hf55 4.21 5.11 16.74; O70 5.41 6.49 15.61; O72 5.69 3.67 16.75; Hf74 4.71 1.91 15.95; Hf78 1.93 3.36 15.11; O80 3.23 5.31 15.07; O92 2.84 6.62 17.31; O94 3.21 3.33 16.84; C100 5.96 6.38 18.22"}}], "rates": {"about": "Rates are by transition-state theory, from each named method's energies on r²SCAN+rVV10's structures, with a value for each temperature. The spread is the range of the methods' logarithms. rev-vdW-DF2 and optB88-vdW are close kin, so their agreement shows little. Gases are ideal, with their translation, rigid rotation, symmetry number and spin. Calculated vibrations are r²SCAN+rVV10's harmonic ones, of the whole molecule and of the surface's light atoms that it engages. A small imaginary one counts as real, and any under 50 cm⁻¹ is raised to that. Every site is taken to cover 0.2 nm², to match the calculated one, to ignore its neighbours and to trap each molecule that strikes it while it's empty. Desorption follows from that by detailed balance. “At once” marks a constant over kT/h, about 10¹³ s⁻¹, where this theory fails and no spread is given. A reaction's rate is how fast an unreacted site is converted for good, if that were its only reaction. A layer's group that leaves as a molecule counts as lost only once it's in the gas. Tunnelling, other conformers and a weakly bound molecule's free gliding are left out, so the spread isn't the whole error. These are single steps on an ideal face, and not rates of growth.", "celsius": [150, 250, 350, 450], "reactions": [{"equation": "C₄H₄N* + H* → pyrrole", "vibrations": "calculated", "over_its_transition_state": {"log10_prefactor_per_second_at_250_C": 12.9, "arrhenius_activation_energy_eV_at_250_C": {"r²SCAN+rVV10": 0.49, "rev-vdW-DF2": 0.38, "optB88-vdW": 0.42, "HSE06-D3(BJ)": 0.49, "ωB97M-V": 0.61}, "log10_rate_constant_per_second": {"r²SCAN+rVV10": [7.1, 8.2, 8.9, 9.5], "rev-vdW-DF2": [8.3, 9.2, 9.8, 10.2], "optB88-vdW": [7.8, 8.8, 9.5, 9.9], "HSE06-D3(BJ)": [7.1, 8.2, 8.9, 9.5], "ωB97M-V": [5.6, 7.0, 7.9, 8.6], "spread": [2.7, 2.2, 1.9, 1.6]}}, "log10_reverse_rate_constant_per_second": {"r²SCAN+rVV10": [10.5, 11.0, 11.3, 11.5], "rev-vdW-DF2": [10.6, 11.1, 11.3, 11.6], "optB88-vdW": [10.5, 10.9, 11.2, 11.5], "HSE06-D3(BJ)": [11.0, 11.3, 11.6, 11.8], "ωB97M-V": [10.1, 10.6, 11.0, 11.3], "spread": [0.9, 0.7, 0.6, 0.5]}, "desorption_of_its_by_product": {"log10_prefactor_per_second_at_250_C": 16.8, "arrhenius_activation_energy_eV_at_250_C": {"r²SCAN+rVV10": 0.67, "rev-vdW-DF2": 0.57, "optB88-vdW": 0.7, "HSE06-D3(BJ)": 0.66, "ωB97M-V": 0.67}, "log10_rate_constant_per_second": {"r²SCAN+rVV10": [8.7, 10.3, 11.3, 12.0], "rev-vdW-DF2": [10.0, 11.3, 12.2, 12.8], "optB88-vdW": [8.4, 10.0, 11.1, 11.8], "HSE06-D3(BJ)": [8.9, 10.4, 11.4, 12.2], "ωB97M-V": [8.8, 10.3, 11.4, 12.1], "spread": [1.6, 1.3, 1.1, 1.0]}}, "log10_rate_per_site_per_second": {"r²SCAN+rVV10": [5.3, 7.4, 8.7, 9.4], "rev-vdW-DF2": [7.6, 9.0, 9.7, 10.2], "optB88-vdW": [5.8, 7.8, 9.1, 9.8], "HSE06-D3(BJ)": [5.0, 7.2, 8.6, 9.3], "ωB97M-V": [4.2, 6.5, 7.8, 8.5], "spread": [3.4, 2.5, 1.9, 1.7]}}]}, "notes_on_the_results": {"doubts": ["The layer is crowded, in that its weakest molecule gains 0.3 eV less than a lone one in r²SCAN+rVV10. Any one molecule's loss can relieve that, so a fast loss may only thin the layer."]}, "run_times": ["r²SCAN+rVV10 relaxation, with the learned potential PET-MAD choosing the steps, 3 runs (123 to 133 atoms): 63 to 143 s each on 16 vCPUs (AMD EPYC).", "r²SCAN+rVV10 single point, with a search for lower electronic states, 7 runs (123 to 133 atoms): 198 to 710 s each on 16 vCPUs (AMD EPYC, Intel Xeon).", "search for the step's paths with the learned potential PET-MAD and D3(BJ) (133 atoms): 2,859 s on 32 vCPUs (AMD EPYC).", "r²SCAN+rVV10 search for saddles and their ends in the DFT code, with the learned potential PET-MAD choosing the steps (133 atoms): 705 s on 16 vCPUs (AMD EPYC).", "r²SCAN+rVV10 relaxation of a molecule in the DFT code, with the learned potential PET-MAD choosing the steps (10 atoms): 57 s on 8 vCPUs (Intel Xeon).", "r²SCAN+rVV10 single point of a molecule in the DFT code, with a search for lower electronic states (10 atoms): 43 s on 8 vCPUs (Intel Xeon).", "rev-vdW-DF2 single point of a molecule in the DFT code, with a search for lower electronic states (10 atoms): 25 s on 8 vCPUs (Intel Xeon).", "optB88-vdW single point of a molecule in the DFT code, with a search for lower electronic states (10 atoms): 33 s on 8 vCPUs (Intel Xeon).", "HSE06-D3(BJ) single point of a molecule in the DFT code, with a search for lower electronic states (10 atoms): 41 s on 8 vCPUs (Intel Xeon).", "ωB97M-V single point of a molecule in the DFT code, with a search for lower electronic states (10 atoms): 124 s on 8 vCPUs (Intel Xeon).", "rev-vdW-DF2 single point, with a search for lower electronic states (133 atoms): 69 s on 16 vCPUs (AMD EPYC).", "optB88-vdW single point, with a search for lower electronic states (133 atoms): 64 s on 16 vCPUs (AMD EPYC).", "HSE06-D3(BJ) single point, with a search for lower electronic states (133 atoms): 19 s on one H200.", "ωB97M-V single point, with a search for lower electronic states (133 atoms): 44 s on one H200.", "rev-vdW-DF2 single points on 3 structures in the DFT code, with a search for lower electronic states (133 atoms): 298 s on 16 vCPUs (AMD EPYC).", "optB88-vdW single points on 3 structures in the DFT code, with a search for lower electronic states (133 atoms): 185 s on 16 vCPUs (AMD EPYC).", "HSE06-D3(BJ) single points on 3 structures in the DFT code, with a search for lower electronic states (133 atoms): 55 s on one H200.", "ωB97M-V single points on 3 structures in the DFT code, with a search for lower electronic states (133 atoms): 128 s on one H200.", "r²SCAN+rVV10 force constants by finite differences in the DFT code, 4 runs (123 to 133 atoms): 114 to 1,224 s each on 16 vCPUs (AMD EPYC).", "r²SCAN+rVV10 force constants by finite differences in the DFT code (10 atoms): 320 s on 8 vCPUs (Intel Xeon)."]}